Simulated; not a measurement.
{"formula": "AgZn4Al", "space_group": "C2/c", "property": "Bader charges", "method": {"name": "r²SCAN, with Bader's analysis of the density", "program": "our DFT code", "known_error": "In our tests on over 100 crystals, our DFT code's and VASP's mean charges of an element differed by 0.01 e in the median, and by about 0.3 e at most, in perchlorates, where our DFT code's match a calculation with all the electrons."}, "notes": ["Sites are numbered by element in the order of the structure's list, and are given only where an element's atoms differ by 0.05 e or more.", "A Bader charge is not an oxidation state: in a salt it's usually smaller, and in an alloy it also counts how the atoms share the space.", "Our own script averages the atoms' charges, and gives any maximum of the density on a bond between two like atoms of a non-metal or metalloid to those atoms.", "Electrons between the atoms, as in an electride, count as an atom's unless the density has a maximum there."], "structure": {"cell": {"a": 7.959, "b": 5.278, "c": 9.204, "beta": 106.91}, "sites": [["Ag", "4e", 0, 0.6427, 0.25], ["Zn", "8f", 0.0854, 0.2621, 0.4942], ["Zn", "8f", 0.1633, 0.1305, 0.2509], ["Al", "4c", 0.25, 0.25, 0]], "relaxed_in": "r²SCAN", "starting_structure": "a calculated one from the Alexandria database"}, "values": {"mean_charges_e": {"Ag": -0.71, "Zn": -0.07, "Al": 0.98}, "charges_of_unlike_sites_e": {"Zn1": -0.1, "Zn2": -0.03}, "mean_basin_volumes_Å3": {"Ag": 19.8, "Zn": 15.2, "Al": 11.9}}, "ground_state": {"method": "r²SCAN", "program": "our DFT code", "energy_above_hull_meV_per_atom": 50, "magnetic_order": "none"}, "run_times": {"this_property": ["Our DFT code, r²SCAN single point with Bader charges (12 atoms, 480 k-points): 19 s on 16 vCPUs (AMD EPYC)."]}}